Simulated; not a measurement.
{"formula": "Ag2NiCl6", "space_group": "Pnnm", "property": "altermagnetism and spin splitting", "method": {"name": "r²SCAN+U (U = 2.4 eV on Ni)", "program": "The DFT code and BoltzTraP2 26.3.1", "known_error": "Its classing of a given order agreed with a second analysis for all 137 antiferromagnets in our tests, and r²SCAN overstated the largest splitting by 40% in the one metal that we set against photoemission (Yang et al., arXiv:2405.12575)."}, "notes": ["The remaining notes are on the crystal's structure and ground state.", "r²SCAN+U can choose the wrong magnetic order, or give one to a crystal that really has none."], "caution": "The crystal's structure or ground state is in some doubt; see the notes after the results.", "values": {"is_altermagnet": true, "largest_spin_moment_within_a_sphere_μB": 1.66, "wave_type": "d", "mean_splitting_in_the_top_1_eV_of_filled_states_eV": 0.043, "mean_splitting_in_the_bottom_1_eV_of_empty_states_eV": 0.047, "largest_splitting_in_those_filled_states_eV": 0.231, "largest_spin_polarisation_of_a_current_percent": 6, "is_clearly_below_other_sorts_of_order": true, "best_other_order_less_best_altermagnet_meV_per_magnetic_atom": 4.9}, "structure": {"cell": {"a": 5.964, "b": 6.255, "c": 10.924}, "sites": [["Ag", "4e", 0, 0, 0.1734], ["Ni", "2c", 0, 0.5, 0], ["Cl", "4g", 0.2347, 0.1992, 0], ["Cl", "8h", 0.2249, 0.6747, 0.1606]], "relaxed_in": "r²SCAN+U (U = 2.4 eV on Ni)", "starting_structure": "a calculated one from the Open Quantum Materials Database"}, "ground_state": {"method": "r²SCAN+U", "program": "dft", "energy_above_hull_meV_per_atom": 41, "magnetic_order": "antiferromagnetic"}, "notes_on_the_results": {"notes": ["In the calculated order, spins are parallel out to 6.26 Å, and opposed in all of the Ni–Ni pairs at 6.96 Å and in none at 8.64 Å. The real crystal's pattern can be another.", "It is an altermagnet, of d-wave type. No translation or inversion takes one spin's atoms to the other's, but a twofold screw rotation does. So the two spins' bands are split, with a sign that changes across two surfaces through Γ. Of the orders that were searched, the best that isn't an altermagnet lies 4.9 meV per Ni higher. That compares the best order of each sort on the structure and k-points of the search's rougher runs, and so leaves out what each gains by relaxing. An order that alternates from cell to cell is no altermagnet. For each of the 7 distinct ways to double the cell, the one that is most like this order was also run, with no atom moved from this order's own relaxed structure. The lowest of those, which alternates across the (010) planes, lies 5.2 meV per Ni higher. The energy that is given for the best other order counts the lowest of the doubled cells too.", "The splittings leave out spin–orbit coupling, and are between each band and the same band of the other spin at its k-point. A mean splitting is over a mesh of 251 k-points that is skewed to keep off the planes where symmetry allows no splitting. The largest splitting found in the top 1 eV of the filled states is 0.23 eV, between −0.90 and −0.67 eV from the Fermi level, at a point near k = (0.33, 0.21, 0.06). Bands are paired in order of energy, which understates a splitting where they cross. By BoltzTraP2, at 300 K and with one relaxation time for both spins, a current is polarised by up to 6%, one way roughly along [2 3 0] and the other way roughly along [2 −3 0]. Here k is in the reciprocal axes of the conventional cell.", "The remaining notes are on the crystal's structure and ground state.", "The crystal comes out as a metal with its U, which suits insulators: a U favours moments, and an order of charges or orbitals that would open a gap can be missed."]}, "run_times": {"this_property": ["r²SCAN+U single point with band energies (18 atoms, 216 k-points, bands at 125 k-points, spin-polarised): 83 s on 16 vCPUs (Intel Xeon).", "BoltzTraP2, band interpolation and Boltzmann transport for one spin (18 atoms, 7 bands, 165 irreducible k-points): 3 s on 16 vCPUs (Intel Xeon).", "r²SCAN+U single point, 8 runs (spin-polarised): from 42 s to 2.5 min (both of those: 36 atoms, 64 k-points) on 16 vCPUs, summing to 14 min.", "Together these used 4.1 vCPU-hours."]}}